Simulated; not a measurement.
{"formula": "Mo2Ga2C", "space_group": "P6_3/mmc", "property": "dilute substitutional solute", "of": {"solute": "B", "on_the_site_of": "C"}, "method": {"name": "r²SCAN supercell, relaxed in a fixed cell and corrected for its strain", "program": "dft", "known_error": "In pure non-magnetic metals, plain r²SCAN missed 22 measured heats of solution by 0.13 eV on average and up to 0.5, 32 changes of volume by 0.6 Å³ and up to 3.8, with transition metals' the worst, and 18 bindings with a vacancy by 0.07 eV and up to 0.2, and all three heats at saturation were 0.3 to 0.7 eV too high; no compound was checked."}, "notes": ["One atom of B took the place of one of C in a supercell of 90 atoms that repeats every 9.1 Å, and the atoms were relaxed in the fixed cell."], "values": {"replaces": "C", "heat_of_solution_from_its_element_eV": -0.53, "chemical_potential_of_the_replaced_atom_for_that_heat_from_its_element_eV": -0.13, "heat_of_solution_at_saturation_eV": 0.33, "change_of_volume_Å3_per_solute_atom": -1.7}, "structure": {"cell": {"a": 3.048, "c": 17.96}, "sites": [["Mo", "4f", "1/3", "2/3", 0.0652], ["Ga", "4f", "1/3", "2/3", 0.6817], ["C", "2a", 0, 0, 0]], "relaxed_in": "r²SCAN", "starting_structure": "a calculated one from the Materials Cloud three-dimensional crystals database, as copied in the data set Massive Atomic Diversity"}, "ground_state": {"method": "r²SCAN", "program": "dft", "energy_above_hull_meV_per_atom": 22, "magnetic_order": "none"}, "notes_on_the_results": {"notes": ["Its heat of solution on C is −0.53 eV, counted from α-rhombohedral B (space group R-3m), so dissolving it gives off heat. By these energies the host lies above a mixture of other phases, and so can't grow in equilibrium. The conditions that those would set stand in for its growth, and of them the one that favours the solute most is taken, with a chemical potential, counted from the element at 0 K, of −0.13 eV for C, in equilibrium with solid MoC from the Materials Project, solid MoGa₂ from Alexandria and solid Mo₃Ga from the Materials Project. At saturation the heat on C is 0.33 eV, with chemical potentials, counted from the elements at 0 K, of −0.82 eV for B and −0.09 eV for C, in equilibrium with solid MoC from the Materials Project and solid MoB from the Materials Project. The higher the heat at saturation, the less dissolves there. The other elements' sites weren't calculated, and may be cheaper. The host lies 22 meV per atom above its competing phases of other formulas, and is taken as level with them for the chemical potentials, which is a convention: setting them by the host and some of those phases could move a heat by many times that much.", "Relaxing moves the nearest atoms: 6 Mo by 0.03 Å outwards. The B stays on the site, and as nearest neighbours has 6 Mo at 2.15 Å. By the cell's stress and the host's bulk modulus, each atom of B would shrink the crystal by 1.7 Å³, or 12% of a mean atom's volume. This state has no moments, and no run started with one on the solute.", "No site between the atoms was calculated. The cell was relaxed again after the B had been pushed 0.3 Å off its place, so that no symmetry could hold it. That gained no more than 0.02 eV. A lower form may still have been missed. Zero-point motion and the entropy of vibrations are left out."]}, "run_times": {"this_property": ["Choice of a supercell: 2 s on 16 vCPUs (AMD EPYC).", "r²SCAN single point (10 atoms, 1,764 k-points): 27 s on 4 vCPUs (AMD EPYC).", "r²SCAN single point, 2 runs (10 atoms, 1,764 k-points): 32 s each on 4 vCPUs (AMD EPYC).", "r²SCAN single point, 2 runs (90 atoms): 53 s (18 k-points, spin-polarised) and 2.8 min (196 k-points) on 16 vCPUs (AMD EPYC).", "r²SCAN relaxation in a fixed cell, 3 runs (90 atoms, 18 k-points): from 34 s (4 steps) to 2.4 min (6 steps) on 16 vCPUs (AMD EPYC), summing to 3.6 min.", "Together these used 2.0 vCPU-hours.", "Its runs, timed or not, include those on the perfect crystal, but not any shared ones behind its elements' energies and its competing phases."]}}